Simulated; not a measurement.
{"formula": "K3Ba2TcO6", "space_group": "C2/m", "property": "band gap", "method": {"name": "HSE06, without phonons or spin–orbit coupling", "program": "dft", "known_error": "In our one test on a magnet of a 4d or 5d metal HSE06's gap was about 2 eV wider than the measured one, and in 44 magnetic insulators of 3d metals it missed by 0.7 eV on average."}, "notes": ["Whether the gap is direct is judged in the zone of the magnetic cell, which is twice as large as the crystal's primitive cell and folds its bands.", "The remaining notes are on the crystal's structure and ground state.", "r²SCAN can choose the wrong magnetic order, or give one to a crystal that really has none."], "caution": "Some of these results are doubtful; see the notes after them.", "structure": {"cell": {"a": 6.323, "b": 11.054, "c": 6.453, "beta": 109.72}, "sites": [["K", "2a", 0, 0, 0], ["K", "4g", 0, 0.3484, 0], ["Ba", "4h", 0, 0.1672, 0.5], ["Tc", "2d", 0, 0.5, 0.5], ["O", "4i", 0.2891, 0, 0.6884], ["O", "8j", 0.1898, 0.3726, 0.6906]], "relaxed_in": "r²SCAN", "starting_structure": "a calculated one from the Alexandria database"}, "values": {"band_gap_eV": 1.65, "gap_type": "indirect", "least_direct_gap_eV": 1.78}, "ground_state": {"method": "r²SCAN", "program": "dft", "energy_above_hull_meV_per_atom": 43, "band_gap_eV": 0.36, "magnetic_order": "antiferromagnetic"}, "notes_on_the_results": {"notes": ["HSE06 can hold up moments and open a false gap in a compound of a 4d or 5d metal that is really a metal, as many ruthenates and molybdates are."]}, "run_times": {"this_property": ["HSE06 single point with band energies (24 atoms, 24 k-points, bands at 5 k-points, spin-polarised): 2.5 min on 16 vCPUs (Intel Xeon)."]}}